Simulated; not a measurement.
{"formula": "SrAg2PbCl8", "space_group": "P-1", "property": "Bader charges", "method": {"name": "r²SCAN+rVV10, with Bader's analysis of the density", "program": "our DFT code", "known_error": "In our tests on over 100 crystals, our DFT code's and VASP's mean charges of an element differed by 0.01 e in the median, and by about 0.3 e at most, in perchlorates, where our DFT code's match a calculation with all the electrons."}, "notes": ["Sites are numbered by element in the order of the structure's list, and are given only where an element's atoms differ by 0.05 e or more.", "A Bader charge is not an oxidation state: in a salt it's usually smaller, and in an alloy it also counts how the atoms share the space.", "Our own script averages the atoms' charges, and gives any maximum of the density on a bond between two like atoms of a non-metal or metalloid to those atoms.", "The values leave out spin–orbit coupling.", "The remaining notes are on the crystal's structure and ground state.", "Without a U, the gap in r²SCAN+rVV10 of a compound with moments on an open d shell can be several times too narrow.", "r²SCAN+rVV10 can choose the wrong magnetic order, or give one to a crystal that really has none."], "caution": "The crystal's structure or ground state is in some doubt; see the notes after the results.", "values": {"mean_charges_e": {"Ag": 0.85, "Sr": 1.65, "Pb": 1.38, "Cl": -0.59}, "charges_of_unlike_sites_e": {"Cl1": -0.59, "Cl2": -0.59, "Cl3": -0.56, "Cl4": -0.63}, "mean_basin_volumes_Å3": {"Ag": 18.8, "Sr": 18.6, "Pb": 23.4, "Cl": 28.9}}, "structure": {"cell": {"a": 6.754, "b": 4.933, "c": 9.841, "alpha": 86.67, "beta": 78.66, "gamma": 78.53}, "sites": [["Ag", "2i", 0.5006, 0.5004, 0.2502], ["Sr", "1a", 0, 0, 0], ["Pb", "1b", 0, 0, 0.5], ["Cl", "2i", 0.2648, 0.9349, 0.7165], ["Cl", "2i", 0.2662, 0.9357, 0.2167], ["Cl", "2i", 0.2656, 0.4329, 0.4673], ["Cl", "2i", 0.2643, 0.4338, 0.9676]], "relaxed_in": "r²SCAN+rVV10", "starting_structure": "a calculated one from the Alexandria database"}, "ground_state": {"method": "r²SCAN+rVV10", "program": "our DFT code", "energy_above_hull_meV_per_atom": 42, "magnetic_order": "antiferromagnetic"}, "notes_on_the_results": {"notes": ["The remaining notes are on the crystal's structure and ground state.", "The crystal's relaxation moved far from the starting structure."]}, "run_times": {"this_property": ["Our DFT code, r²SCAN+rVV10 single point with Bader charges (12 atoms, 126 k-points, spin-polarised): 1.9 min on 16 vCPUs (Intel Xeon)."]}}